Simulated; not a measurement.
{"material": "amorphous SiO₂/largely crystalline HfO₂ with an oxide layer of 75% Ac and 25% Gd", "family": "dipole layers between amorphous silica and largely crystalline hafnia", "design": {"dopant": "Gd", "codopant": "Ac", "share": 75}, "added_cations_1e14_per_cm2": {"Ac": 5.44, "Gd": 1.81}, "method": "Learned potentials made this structure. NEP89 quenched the two films, and PET-MAD relaxed them, and then, with every mass set to 25 u, melted the middle of the stack at 5000 K, held it at 3200 K for 4.5 ps, cooled it to 1400 K in 9 ps and then to 100 K, and relaxed it. r²SCAN in VASP at 420 eV (PAW, Γ point, dipole correction) then relaxed it for up to 12 steps, towards 0.12 eV/Å. Atoms tagged 0 stayed where the potentials put them, and those tagged 2 moved as one body. A threshold shift is the vacuum step of a blank, which is the same stack with a layer of HfO₂, less this stack's. The learned potential is poor for open 4f shells, so it melted Y in place of Gd, and only the DFT relaxation tells the two apart. There Gd is trivalent, with its 4f electrons held in the core, so their levels are left out of the gap. Our DFT code has no PAW file of Eu, Gd or Yb with 4f in the core, so VASP calculated these cells. The undoped ones are our DFT code's.", "check_against_measurements": "This method missed its check: for six elements, differences between mean shifts were 0.32 V off, where 0.25 was allowed and predicting no change gives 0.44. That supports a large change's direction, and not its size. The other quantities are unchecked. No measured shift was compared for Ac. Measured with Gd alone, in other stacks: about −0.35 V from a cap of unknown dose, though +0.11 V without the gate's silicon overlayer (Caraveo-Frescas et al., Applied Physics Letters, 2012).", "limits": "There is no silicon channel, gate metal or fixed charge, and the layer was put at the interface by hand. The potentials have no explicit long-range electrostatics. PET-MAD's energies favour large dipoles more than r²SCAN's do, so it probably exaggerates differences between layers. The slab's free faces can set its gap. The melt's height is fixed by an assumed volume for each oxide, which the added thickness mostly repeats.", "note": "This is one small glass. Its step scatters from glass to glass by 0.6 to 1.2 V, depending on the layer, so only the mean of many is a prediction. A state's shares are of its weight inside VASP's PAW spheres, and another division would give other shares.", "zero_of_the_shifts": "The blank only adds HfO₂ to HfO₂, which should shift nothing, yet its vacuum step lies 0.26 ± 0.05 V from that of the stack with no layer, for an unknown cause. So the zero of these shifts is unsure by about that much, and those from the blank were mostly more negative than the measured ones.", "threshold_shift_of_all_cells_V": {"mean": -0.62, "standard_error": 0.065, "cells": 128, "mean_from_the_stack_with_no_layer": -0.355}, "r2SCAN": {"vacuum_step_hafnia_less_silica_eV": 0.15, "slab_gap_eV": 1.91, "highest_filled_state_shares": {"O": 0.94, "Si": 0.0, "Hf": 0.05, "Gd": 0.0, "Ac": 0.01}, "lowest_empty_state_shares": {"O": 0.49, "Si": 0.5, "Hf": 0.0, "Gd": 0.0, "Ac": 0.0}, "threshold_shift_V": -1.669, "largest_force_left_eV_per_angstrom": 0.276, "dopants": {"Ac": {"effective_coordination_number": 5.79, "oxygen_bond_angstrom": 2.567, "share_of_its_oxygens_on_Si": 0.52, "share_of_its_oxygens_on_Hf": 0.52}, "Gd": {"effective_coordination_number": 5.03, "oxygen_bond_angstrom": 2.255, "share_of_its_oxygens_on_Si": 0.62, "share_of_its_oxygens_on_Hf": 0.38}}, "Si_O_Si_bridges": 40, "oxygens_on_one_Si": 15, "O_O_bonds": 0}, "structure_from_the_learned_potentials": {"cell_angstrom": [10.5, 10.5, 30.0], "elements": "O Si O Si O O O Si O O Si Si O O Si Si O Si O Si O O O O O O Si O O Si Si O Si O O O O O O O O O Si O Si Si Si Si O O O O O O O O Si Si O O O O Si Si O O Si O O O O Si O O Hf O Hf O O O O O O O Hf Hf O Hf O O O O O O O O O O O Hf O Hf O O O Hf Hf O Hf O Hf O O O O Hf O O O O O Hf Hf Hf O Hf O Hf O O O O O Hf Hf O Hf Hf Hf O Hf O Hf O Gd O O Ac O Ac O O O Ac O O Ac O Ac O O Gd O Ac", "tags": "10011010111001110001011000111001110010000001100101111000100010110011111012112111111111122212211122222221211122212221212122211111222121122221112211111111111111111111", "positions_angstrom": [[6.209, 1.254, 12.346], [8.084, 5.656, 6.65], [2.458, 1.23, 7.846], [1.454, 0.927, 12.067], [4.2, 6.388, 10.026], [4.621, 7.228, 5.555], [2.565, 2.974, 9.852], [8.967, 0.831, 7.234], [3.738, 6.82, 12.738], [6.645, 8.791, 10.881], [2.81, 3.312, 11.384], [7.81, 8.662, 6.851], [7.625, 8.585, 8.485], [8.434, 7.0, 10.648], [3.168, 6.408, 11.344], [6.346, 8.958, 9.347], [8.011, 5.58, 8.278], [2.859, 3.557, 5.817], [8.404, 7.239, 6.323], [10.076, 3.462, 16.066], [5.014, 1.647, 7.293], [8.779, 3.293, 15.053], [0.423, 0.585, 13.25], [6.356, 9.006, 6.219], [0.539, 3.223, 8.015], [4.599, 8.04, 8.018], [5.817, 2.457, 11.357], [9.107, 4.604, 10.534], [6.223, 4.08, 15.128], [5.016, 5.669, 5.969], [3.93, 6.607, 8.445], [8.397, 8.671, 12.914], [1.239, 7.389, 9.291], [2.596, 4.88, 11.648], [9.648, 1.973, 6.286], [4.716, 5.544, 7.547], [0.809, 0.661, 10.605], [10.43, 6.488, 9.002], [6.643, 5.344, 5.885], [5.637, 10.237, 8.808], [2.336, 6.854, 8.202], [2.965, 3.714, 7.428], [6.07, 1.26, 8.44], [8.913, 2.53, 12.172], [7.714, 4.52, 14.68], [10.417, 3.417, 6.496], [4.815, 8.59, 6.489], [8.27, 8.439, 11.355], [9.85, 0.458, 8.529], [9.27, 9.488, 10.607], [9.87, 10.135, 15.38], [8.159, 4.907, 13.139], [1.842, 7.191, 10.778], [3.967, 4.629, 5.222], [7.546, 1.38, 7.792], [0.984, 8.976, 9.094], [6.551, 9.98, 16.364], [3.644, 0.997, 6.704], [3.87, 9.921, 6.274], [9.304, 4.615, 6.265], [4.304, 2.885, 11.839], [1.226, 3.705, 5.513], [9.0, 5.904, 9.583], [8.295, 3.937, 11.802], [8.76, 9.914, 6.446], [3.258, 1.998, 5.457], [10.493, 10.115, 9.722], [6.064, 0.453, 15.139], [5.826, 2.07, 9.776], [4.048, 7.034, 15.691], [2.865, 0.213, 12.226], [2.073, 2.758, 8.381], [9.556, 4.138, 17.436], [3.258, 9.114, 22.956], [8.572, 3.492, 19.098], [8.447, 7.337, 21.048], [1.506, 7.999, 23.242], [4.724, 5.649, 19.905], [1.482, 7.877, 21.115], [3.417, 8.44, 19.359], [3.403, 2.026, 14.986], [7.333, 5.089, 19.235], [5.003, 2.655, 21.159], [1.447, 2.556, 21.104], [3.224, 1.708, 20.468], [1.355, 8.799, 19.095], [7.753, 0.437, 16.971], [10.257, 0.086, 24.344], [8.505, 4.184, 24.771], [5.004, 4.183, 24.778], [7.202, 10.027, 19.978], [8.508, 1.378, 24.72], [1.508, 9.438, 24.768], [5.158, 7.872, 21.153], [10.289, 7.362, 19.204], [1.885, 5.46, 20.306], [10.256, 9.114, 22.955], [8.505, 9.436, 24.77], [5.006, 6.626, 24.721], [3.258, 5.334, 24.347], [10.253, 1.336, 22.76], [3.258, 0.083, 24.347], [1.503, 6.628, 24.713], [8.493, 2.263, 21.012], [1.502, 1.379, 24.717], [0.012, 1.2, 20.587], [0.02, 6.203, 20.762], [4.761, 0.351, 20.298], [6.756, 0.084, 24.347], [3.259, 3.864, 22.956], [8.504, 2.748, 23.245], [6.803, 2.401, 18.863], [6.752, 3.865, 22.957], [3.258, 1.337, 22.765], [5.007, 9.435, 24.774], [8.529, 8.52, 19.354], [6.751, 6.588, 22.765], [9.993, 9.925, 19.567], [6.754, 9.115, 22.955], [3.098, 9.788, 15.063], [10.256, 6.586, 22.76], [8.505, 7.999, 23.244], [6.755, 5.333, 24.349], [5.287, 9.203, 19.409], [6.636, 7.627, 18.967], [2.506, 8.176, 16.102], [3.882, 4.556, 16.75], [9.702, 0.184, 17.341], [1.509, 4.186, 24.77], [3.257, 6.587, 22.763], [5.01, 1.378, 24.723], [1.954, 7.176, 17.802], [8.508, 6.625, 24.714], [3.321, 6.822, 20.67], [6.526, 6.268, 20.573], [10.257, 3.862, 22.955], [5.006, 7.997, 23.246], [1.508, 2.748, 23.243], [10.257, 5.334, 24.344], [5.367, 9.922, 17.518], [6.58, 1.445, 20.581], [1.271, 9.802, 17.278], [5.005, 2.747, 23.247], [6.755, 1.339, 22.763], [1.529, 0.736, 15.179], [6.721, 3.784, 11.386], [6.904, 8.488, 15.88], [4.947, 2.421, 16.844], [9.904, 1.833, 18.806], [2.916, 5.244, 14.464], [1.303, 7.202, 14.937], [1.803, 0.196, 20.124], [0.866, 4.307, 15.594], [9.362, 7.79, 15.163], [0.055, 1.931, 16.323], [9.048, 8.699, 17.451], [1.874, 4.567, 18.075], [3.219, 2.507, 18.664], [5.934, 6.282, 16.847], [1.709, 2.559, 12.264], [9.86, 4.497, 20.198], [4.394, 0.554, 13.676], [7.999, 5.842, 15.566], [8.449, 0.833, 13.659]]}, "structure_after_r2SCAN": {"cell_angstrom": [10.5, 10.5, 30.0], "elements": "O Si O Si O O O Si O O Si Si O O Si Si O Si O Si O O O O O O Si O O Si Si O Si O O O O O O O O O Si O Si Si Si Si O O O O O O O O Si Si O O O O Si Si O O Si O O O O Si O O Hf O Hf O O O O O O O Hf Hf O Hf O O O O O O O O O O O Hf O Hf O O O Hf Hf O Hf O Hf O O O O Hf O O O O O Hf Hf Hf O Hf O Hf O O O O O Hf Hf O Hf Hf Hf O Hf O Hf O Gd O O Ac O Ac O O O Ac O O Ac O Ac O O Gd O Ac", "tags": "10011010111001110001011000111001110010000001100101111000100010110011111012112111111111122212211122222221211122212221212122211111222121122221112211111111111111111111", "positions_angstrom": [[6.284, 1.184, 12.29], [8.084, 5.656, 6.65], [2.458, 1.23, 7.846], [1.627, 0.89, 12.0], [4.196, 6.384, 10.018], [4.621, 7.228, 5.555], [2.578, 3.027, 9.834], [8.967, 0.831, 7.234], [3.836, 6.927, 12.697], [6.748, 8.859, 10.95], [2.907, 3.348, 11.364], [7.81, 8.662, 6.851], [7.625, 8.585, 8.485], [8.446, 7.004, 10.623], [3.196, 6.433, 11.364], [6.449, 9.053, 9.428], [8.011, 5.58, 8.278], [2.859, 3.557, 5.817], [8.404, 7.239, 6.323], [10.662, 3.21, 16.021], [5.014, 1.647, 7.293], [9.451, 3.16, 14.905], [0.598, 0.48, 13.151], [6.356, 9.006, 6.219], [0.539, 3.223, 8.015], [4.599, 8.04, 8.018], [5.919, 2.444, 11.374], [9.186, 4.571, 10.495], [6.825, 3.521, 15.061], [5.016, 5.669, 5.969], [3.93, 6.607, 8.445], [8.566, 8.592, 12.948], [1.24, 7.388, 9.294], [2.654, 4.902, 11.688], [9.648, 1.973, 6.286], [4.716, 5.544, 7.547], [0.971, 0.657, 10.526], [10.43, 6.488, 9.002], [6.643, 5.344, 5.885], [5.637, 10.237, 8.808], [2.336, 6.854, 8.202], [2.965, 3.714, 7.428], [6.07, 1.26, 8.44], [9.061, 2.38, 12.064], [8.206, 4.264, 14.683], [10.417, 3.417, 6.496], [4.815, 8.59, 6.489], [8.379, 8.423, 11.395], [9.85, 0.458, 8.529], [9.337, 9.495, 10.616], [10.383, 9.842, 15.362], [8.497, 4.782, 13.133], [1.844, 7.174, 10.778], [3.967, 4.629, 5.222], [7.546, 1.38, 7.792], [0.984, 8.976, 9.094], [7.054, 9.703, 16.346], [3.644, 0.997, 6.704], [3.87, 9.921, 6.274], [9.304, 4.615, 6.265], [4.429, 3.013, 11.744], [1.226, 3.705, 5.513], [9.015, 5.882, 9.588], [8.475, 3.821, 11.788], [8.76, 9.914, 6.446], [3.258, 1.998, 5.457], [10.538, 10.14, 9.723], [6.471, 0.026, 15.049], [5.884, 2.098, 9.761], [4.489, 6.834, 15.792], [3.03, 0.168, 12.231], [2.073, 2.758, 8.381], [10.068, 3.881, 17.364], [3.858, 8.923, 22.936], [9.189, 3.298, 19.073], [9.031, 7.148, 21.077], [2.106, 7.808, 23.222], [5.335, 5.63, 19.683], [2.068, 7.695, 21.123], [4.015, 8.511, 19.506], [3.925, 1.556, 14.884], [7.973, 4.874, 19.391], [5.61, 2.51, 21.162], [2.058, 2.39, 21.107], [3.839, 1.525, 20.493], [1.943, 8.717, 19.223], [8.268, 0.269, 16.754], [10.856, -0.105, 24.324], [9.105, 3.993, 24.751], [5.604, 3.992, 24.758], [7.813, 9.886, 20.003], [9.108, 1.187, 24.7], [2.108, 9.247, 24.748], [5.732, 7.683, 21.162], [10.881, 7.224, 19.232], [2.506, 5.271, 20.428], [10.855, 8.923, 22.935], [9.105, 9.245, 24.75], [5.605, 6.436, 24.701], [3.857, 5.143, 24.327], [10.853, 1.146, 22.74], [3.858, -0.108, 24.327], [2.103, 6.437, 24.693], [9.108, 2.152, 21.013], [2.102, 1.188, 24.697], [0.6, 1.058, 20.582], [0.647, 6.011, 20.74], [5.405, 0.228, 20.298], [7.356, -0.107, 24.327], [3.858, 3.673, 22.936], [9.104, 2.557, 23.225], [7.437, 2.208, 18.842], [7.352, 3.674, 22.937], [3.858, 1.146, 22.745], [5.606, 9.244, 24.754], [9.144, 8.354, 19.412], [7.35, 6.397, 22.745], [10.572, 9.75, 19.719], [7.353, 8.924, 22.935], [3.376, 9.358, 15.006], [10.856, 6.395, 22.74], [9.104, 7.808, 23.224], [7.354, 5.142, 24.329], [5.925, 9.058, 19.452], [7.266, 7.472, 19.014], [2.925, 7.902, 16.296], [4.418, 4.269, 16.698], [10.211, -0.038, 17.292], [2.109, 3.995, 24.75], [3.857, 6.396, 22.743], [5.609, 1.187, 24.703], [2.742, 6.987, 18.163], [9.107, 6.434, 24.694], [3.896, 6.707, 20.537], [7.124, 6.128, 20.583], [10.857, 3.671, 22.935], [5.606, 7.806, 23.226], [2.108, 2.557, 23.223], [10.857, 5.143, 24.324], [5.93, 9.738, 17.554], [7.186, 1.302, 20.562], [1.749, 9.542, 17.36], [5.605, 2.556, 23.227], [7.354, 1.148, 22.743], [1.927, 0.452, 14.985], [6.876, 3.736, 11.451], [7.391, 8.18, 15.972], [5.468, 2.079, 16.715], [10.475, 1.608, 18.787], [3.418, 5.072, 14.505], [1.691, 6.84, 15.284], [2.384, 0.058, 20.178], [1.531, 3.947, 15.628], [9.704, 7.548, 15.148], [0.519, 1.647, 16.27], [9.532, 8.558, 17.506], [2.433, 4.256, 18.192], [3.796, 2.265, 18.69], [6.321, 5.973, 17.036], [1.869, 2.51, 12.242], [10.61, 4.315, 20.004], [4.763, -0.019, 13.595], [8.368, 5.548, 15.644], [8.738, 0.76, 13.765]]}, "run_times": ["melt and quench of 2 cells with the learned potential PET-MAD, 64 runs (164 atoms): 2,941 to 5,178 s each on 4 vCPUs (AMD EPYC, Intel Xeon).", "r²SCAN relaxation in VASP, 128 runs (164 atoms): 1,108 to 4,688 s each on 16 vCPUs (AMD EPYC, Intel Xeon).", "HSE06 single point in VASP, 4 runs (164 atoms): 1,620 to 2,258 s each on 16 vCPUs (AMD EPYC, Intel Xeon)."]}